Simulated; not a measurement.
{"formula": "NaSr2SbO", "space_group": "P4/mmm", "property": "band gap", "method": {"name": "HSE06, without phonons or spin–orbit coupling, but for the values that name the coupling", "program": "dft", "known_error": "In our tests on 27 semiconductors to which it gave under 1 eV, HSE06 missed the measured gap by 0.2 eV on average."}, "notes": ["The change that spin–orbit coupling makes to the gap is from HSE06 made self-consistent with it.", "In our tests on 16 gaps under 4 eV, HSE06 with the coupling was 0.2 eV narrower than measured on average, and it can be 1 eV narrower in an ionic crystal."], "structure": {"cell": {"a": 5.06, "c": 4.749}, "sites": [["Na", "1a", 0, 0, 0], ["Sr", "2e", 0, 0.5, 0.5], ["Sb", "1c", 0.5, 0.5, 0], ["O", "1b", 0, 0, 0.5]], "relaxed_in": "r²SCAN+rVV10", "starting_structure": "a calculated one from the Alexandria database"}, "values": {"band_gap_eV": 0.99, "gap_type": "direct", "valence_top_at": "Γ", "conduction_bottom_at": "Γ", "least_direct_gap_eV": 0.99, "band_gap_with_spin_orbit_eV": 0.87, "least_direct_gap_with_spin_orbit_eV": 0.87}, "ground_state": {"method": "r²SCAN+rVV10", "program": "dft", "energy_above_hull_meV_per_atom": 14, "band_gap_eV": 0.74, "band_gap_with_spin_orbit_eV": 0.63, "magnetic_order": "none"}, "run_times": {"this_property": ["HSE06 single point, 2 runs (5 atoms): 6 s (36 k-points) and 9 s (128 k-points) on 16 vCPUs (Intel Xeon).", "HSE06+SOC single point (5 atoms, 36 k-points): 21 s on 16 vCPUs (Intel Xeon).", "Together these used 9.6 vCPU-minutes."]}}